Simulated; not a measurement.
{"formula": "CoSiF6", "space_group": "R-3", "property": "electronic permittivity and Born charges", "method": {"name": "HSE06 perturbation theory, with the ions held, on the structure from r²SCAN+U (U = 2.3 eV on Co), in its magnetic order", "program": "dft", "known_error": "In our tests of HSE06 on 15 magnetic insulators, beside four in which it gave no value or didn't finish, the electronic permittivity was typically 6% from the measured one, and no crystal's mean error was much over 10%, except in two compounds of Eu, whose values were 20 and 51% too high."}, "notes": ["The indices and the reflectance, at normal incidence, hold well below the gap and above the vibrations, and the polarisability is by Clausius and Mossotti's relation. A single permittivity is a mean over directions, and the single index and the reflectance follow from the mean electronic permittivity. The principal indices are listed lowest first, and the birefringence is their spread.", "Tensors have x along a and y in the plane of a and b, and a Born tensor is that of the atom at its site's listed position, with a row for each direction of the field.", "The structure's stability wasn't tested in HSE06.", "The remaining notes are on the crystal's structure and ground state.", "In our tests on five chlorides and bromides, the gap in r²SCAN with a U was up to 1.5 eV too narrow. We have tested no fluoride, whose gap may be several eV too narrow.", "r²SCAN+U can choose the wrong magnetic order, or give one to a crystal that really has none."], "caution": "The crystal's structure or ground state is in some doubt; see the notes after the results.", "values": {"electronic_permittivity": 2.08, "refractive_index": 1.44, "principal_refractive_indices": [1.44, 1.44, 1.443], "birefringence": 0.003, "reflectance_below_the_gap": 0.033, "electronic_polarisability_Å3_per_formula_unit": 5.62, "electronic_permittivity_tensor": [[2.07, 0, 0], [0, 2.07, 0], [0, 0, 2.08]], "born_charges_e": [{"site": "Co", "mean": 2.31, "tensor": [[2.28, -0.11, 0], [0.11, 2.28, 0], [0, 0, 2.38]]}, {"site": "Si", "mean": 3.76, "tensor": [[3.73, 0.33, 0], [-0.33, 3.73, 0], [0, 0, 3.84]]}, {"site": "F", "mean": -1.01, "tensor": [[-1.1, -0.32, 0.39], [-0.24, -0.9, 0.28], [0.39, 0.29, -1.04]]}]}, "structure": {"cell": {"a": 4.904, "c": 12.834}, "sites": [["Co", "3a", 0, 0, 0], ["Si", "3b", 0, 0, 0.5], ["F", "18f", 0.0376, 0.4009, 0.2427]], "relaxed_in": "r²SCAN+U (U = 2.3 eV on Co)", "starting_structure": "a calculated one from the Alexandria database"}, "ground_state": {"method": "r²SCAN+U", "program": "dft", "energy_above_hull_meV_per_atom": 0, "magnetic_order": "antiferromagnetic", "kind_of_order_is_decided_in_this_method": false}, "notes_on_the_results": {"notes": ["The remaining notes are on the crystal's structure and ground state.", "The magnetic order is undecided, since the lowest states are too close to rank with confidence."]}, "run_times": {"this_property": ["HSE06 single point (16 atoms, 16 k-points, spin-polarised): 36 s on 16 vCPUs (AMD EPYC).", "HSE06 DFPT permittivity and Born charges with their ground state (16 atoms, 16 k-points, further k-points of its own for the field's response, spin-polarised): 57 s on 16 vCPUs (AMD EPYC).", "Together these used 25 vCPU-minutes."]}}